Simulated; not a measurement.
{"formula": "BeSe", "space_group": "P6_3mc", "property": "point defect", "of": {"defect": "N on Se's site"}, "method": {"name": "HSE06 supercell at one k-point, with the atoms held where r²SCAN left them after a search in PBEsol, and corrected for its size", "program": "VASP 6.6.1, with our DFT code for the band gap and the permittivities, and pydefect 0.10.1 for the correction"}, "notes": ["Charges from +1 to −1 were calculated, in a supercell of 56 atoms whose images lie 9.6 Å apart. There, at one mean-value k-point, away from Γ, VASP relaxed nine defect structures with PBEsol, and then, with r²SCAN, the best at each charge that the defect held. A relaxation stops, often at its first step in the second functional, once it is predicted to gain under 4 meV more in the first or 8 meV in the second, and that gain is counted. One that runs out of steps may have up to 50 meV left. The size correction (after Kumagai and Oba) uses a static permittivity of 7.3 to 7.7 by axis.", "Only the nearest neighbours are listed, so longer bonds may be left out.", "The remaining notes are on the crystal's structure and ground state.", "The gap in r²SCAN is typically 20 to 30% too narrow, by our tests."], "caution": "Some of these results are doubtful; see the notes after them.", "structure": {"cell": {"a": 3.64, "c": 6.004}, "sites": [["Be", "2b", "1/3", "2/3", 0], ["Se", "2b", "1/3", "2/3", 0.3738]], "relaxed_in": "r²SCAN", "starting_structure": "a calculated one from the Alexandria database"}, "values": {"host_band_gap_eV": 4.12, "stable_charges": [0, -1], "transition_levels": [{"charges": "0/-1", "above_valence_band_eV": 0.19, "below_conduction_band_eV": 3.93, "kind": "shallow acceptor"}]}, "ground_state": {"method": "r²SCAN", "program": "our DFT code", "energy_above_hull_meV_per_atom": 7, "magnetic_order": "none"}, "notes_on_the_results": {"notes": ["VASP then ran HSE06 on two of the defect's structures and on the perfect cell, with the atoms held. Those are the states that were stable in r²SCAN or might become so, and the hybrid hasn't tested any other charge. The valence-band top is the perfect cell's highest level, moved by r²SCAN's step from its k-point to the true top, and the gap of 4.1 eV is HSE06's by our DFT code.", "As the Fermi level rises through the gap, the defect's charge goes from 0 to −1. (0/−1) is shallow: no deeper state of its hole was found, and a hydrogen-like model with a calculated band mass of 0.75 free-electron masses binds it by roughly 0.19 eV. No positive state was found to be stable in the gap.", "Counting from the valence-band top, the study from r²SCAN's energies, in the same gap, has (0/−1) shallow, about 0.19 eV from the valence-band top by a hydrogen-like model.", "At a charge of −1, it has 4 Be at 1.70 Å, where Se had 4 Be at 2.24 Å.", "In HSE06 some of the charge is in a band at a charge of 0, so that state is left out.", "These further numbers aren't settled. A state at a charge of 0 isn't counted, since some of the charge is in a band. If it is counted, then by HSE06's own states, at 0 and −1, (0/−1) lies 0.24 eV above the valence-band top. The energy of so spread a hole depends on the cell. At its one k-point, the perfect crystal's highest filled level lies 0.21 eV below the valence-band top, and the hole gains up to 0.14 eV by exchange with itself.", "A shallow level's depth isn't the hybrid's own, since the model takes its mass and permittivity from the study in r²SCAN. HSE06 often makes so wide a gap too narrow, by a few tenths of an eV or, in the widest, by over 2 eV, so levels may lie further from one edge or both than is given, and one just inside the true gap may be missed.", "The remaining notes are on the crystal's structure and ground state.", "The crystal lies 7 meV per atom above another structure of this formula, one from the Materials Project in space group F-43m."], "on_the_method": {"known_error": "Only two deep acceptors' levels were checked, which were 0.06 and 0.13 eV deeper than measured."}}, "run_times": {"this_property": ["Our DFT code, r²SCAN single point (4 atoms, 196 k-points): 4 s on 4 vCPUs (Intel Xeon).", "Our DFT code, HSE06 single point with band energies (4 atoms, 75 k-points, bands at 4 k-points): 7 s on 16 vCPUs (AMD EPYC).", "Our DFT code, r²SCAN single point with band energies (4 atoms, 320 k-points, bands at 4 k-points): 4 s on 4 vCPUs (Intel Xeon).", "Our DFT code, r²SCAN DFPT Γ-point phonons, permittivity and Born charges with their ground state (4 atoms, 196 k-points, further k-points of its own for the field's response): 19 s on 4 vCPUs (AMD EPYC).", "pydefect, finite-size charge corrections, 9 runs: 1 to 3 s each on 4 vCPUs, summing to 19 s.", "Its runs, timed or not, include those on the perfect crystal, and the semilocal search for the defect's structures."]}}